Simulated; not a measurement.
{"formula": "Cu2Cr2O7", "space_group": "C2/c", "property": "band gap", "method": {"name": "HSE06, without phonons or spin–orbit coupling", "program": "dft", "known_error": "In our tests on 44 magnetic insulators of 3d metals, HSE06 missed the measured gap, mostly an edge of absorption, by 0.7 eV on average, and was usually too wide."}, "notes": ["The least direct gap is taken within one spin.", "HSE06's band edges were sought on its k-mesh, at points where the ground state's bands lie at or near their edges, and where its own levels pointed to a narrower gap. So a place that symmetry doesn't fix is usually taken from those bands, and is only rough.", "HSE06 can hold up moments and open a false gap in a compound that is really a metal, as many with one d electron or a mixed valence are.", "Coordinates of k are in the reciprocal axes of the conventional cell.", "The remaining notes are on the crystal's structure and ground state.", "r²SCAN binds monovalent Cu in oxides too weakly against divalent Cu and the metal, by about 0.1 eV for each Cu atom in our test against measurement. So it makes Cu₂O unstable against CuO and Cu, though the real one is stable.", "r²SCAN+U can choose the wrong magnetic order, or give one to a crystal that really has none."], "caution": "The crystal's structure or ground state is in some doubt; see the notes after the results.", "structure": {"cell": {"a": 7.367, "b": 8.114, "c": 9.984, "beta": 111.37}, "sites": [["Cu", "8f", 0.1926, 0.0713, 0.4861], ["Cr", "8f", 0.2409, 0.2627, 0.7924], ["O", "4e", 0, 0.6763, 0.25], ["O", "8f", 0.1209, 0.087, 0.1047], ["O", "8f", 0.2196, 0.2558, 0.3638], ["O", "8f", 0.218, 0.4088, 0.1157]], "relaxed_in": "r²SCAN+U (U = 1 eV on Cr)", "starting_structure": "a guess, made by putting other elements into another crystal's structure, and relaxing or resizing it with learned potentials"}, "values": {"band_gap_eV": 1.38, "gap_type": "indirect", "valence_top_at": "zone-boundary point k = (0, 1, 0)", "conduction_bottom_at": "Γ", "least_direct_gap_eV": 1.53, "least_direct_gap_at": "near k = (0.57, 0.05, 0.05)", "sizes_of_the_largest_moments_within_atomic_spheres_μB": {"Cr": 0.74, "Cu": 0.73, "O": 0.1}}, "ground_state": {"method": "r²SCAN+U", "program": "dft", "energy_above_hull_meV_per_atom": 62, "band_gap_eV": 0.0, "magnetic_order": "ferrimagnetic"}, "notes_on_the_results": {"notes": ["Both edges belong to the spin of the negative moments.", "The structure was relaxed as a metal's, since r²SCAN+U leaves it no gap.", "The remaining notes are on the crystal's structure and ground state.", "Another structure of this formula, one built by analogy in space group P-1, lies 26 meV per atom below the crystal.", "The crystal comes out as a metal with its U, which suits insulators: a U favours moments, and an order of charges or orbitals that would open a gap can be missed."]}, "run_times": {"this_property": ["HSE06 single point with band energies, 3 runs (22 atoms, 60 k-points, spin-polarised): from 3.1 min (bands at 16 k-points) to 3.5 min (bands at 17 k-points) on 16 vCPUs (AMD EPYC), summing to 9.8 min."]}}